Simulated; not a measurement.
{"formula": "NdMg3", "space_group": "Fm-3m", "property": "optical response and colour of a metal", "method": {"name": "r²SCAN", "program": "our DFT code", "known_error": "In our tests on 21 metals, its reflectance near 633 nm missed the measured one by 4 percentage points in the median, but by 19 to 28 in copper, TiN and AuAl₂, and in an earlier test by 38 in VN."}, "notes": ["The spectrum is that of independent particles, without local fields or spin–orbit coupling. The free electrons' damping isn't calculated, but taken as 0.1 eV. The transitions between bands are smeared by 0.1 eV, and their lifetimes, which would smooth peaks and dips, are left out.", "A reflectance is a flat surface's at normal incidence, and the colour is that of its mirror reflection in daylight. They and ε are means over polarisations. The film is free-standing and has that mean ε, and the sunlight is AM1.5G. The sphere is far smaller than the wavelength, and a value for a range is a mean over photon energy. The dip is the lowest clear local minimum from 390 to 750 nm, and its place is only rough.", "The 4f electrons of Nd are held in the core, so every transition from or to them is missing.", "The lowest plasmon is taken as the first energy at which ε₁ rises through zero with an ε₂ under 2, or under 5 if that zero is sharp. The strongest peak of energy loss can lie far higher. Over 8 eV ε₁ often grazes zero, so the plasmon can be many eV wide, and another zero could have counted. Its energy hasn't been tested against measurement.", "The remaining notes are on the crystal's structure and ground state.", "Nd is calculated as trivalent, with its 4f electrons held in the core, so their moment and levels are left out. Its PAW file is pslibrary's, regenerated with an added f projector that was set by agreement with VASP."], "values": {"unscreened_plasma_energy_of_free_electrons_eV": 4.37, "lowest_plasmon_eV": 11.16, "interband_onset_eV": 0.46, "reflectance_percent": {"450 nm": 52, "550 nm": 59, "633 nm": 53, "650 nm": 54}, "permittivity_at_633_nm": {"ε1": -1.1, "ε2": 17}, "dip_in_reflectance": {"wavelength_nm": 420, "reflectance_percent": 45}, "interband_ε2": {"0.5 eV": 1.6, "0.75 eV": 12, "1 eV": 25, "1.25 eV": 33, "1.5 eV": 25, "2 eV": 17, "3 eV": 12, "5 eV": 4.7}, "plasmonic_quality_−ε1/ε2_at_633_nm": 0.06, "colour_CIELAB": {"L*": 80, "a*": -9, "b*": 3, "C*": 10}, "sunlight_absorbed_by_an_opaque_piece_percent": 43, "daylight_through_a_10_nm_film_percent": 22, "absorption_of_a_small_sphere_in_water_um2_per_um3": {"400 to 700 nm": 18, "700 to 1350 nm": 5.1}, "mean_interband_ε2_from_800_to_2500_nm": 21}, "structure": {"cell": {"a": 7.403}, "sites": [["Nd", "4a", 0, 0, 0], ["Mg", "4b", 0.5, 0.5, 0.5], ["Mg", "8c", 0.25, 0.25, 0.25]], "relaxed_in": "r²SCAN", "starting_structure": "a measured one from the Crystallography Open Database"}, "ground_state": {"method": "r²SCAN", "program": "our DFT code", "energy_above_hull_meV_per_atom": 0, "magnetic_order_without_4f_moments": "none"}, "notes_on_the_results": {"notes": ["The mean ε₁ first rises through zero at 0.72 eV, but with an ε₂ of 15 that is too damped to count as a plasmon. The lowest zero that is sharp, or has little loss, is the plasmon at 11.16 eV.", "Up to 8 eV, the mean ε₂ of the transitions between bands has local peaks of 33 at 1.3 eV, 23 at 2.2 eV and 14 at 3.1 eV. It first reaches 1 at 0.46 eV. A clear window, in which it stays under 1 just above the plasmon, is looked for only where the plasmon lies under 5 eV.", "Between 0.5 and 5 eV, a small sphere of it in water absorbs with its most prominent peak at 2.80 eV, where its cross-section for each volume is 32 μm² per μm³ and ε is −2.9 + 9.4i. By 5 eV that cross-section has risen further, to 94. The sphere's plasmon needs ε₁ near −3.5 and a small ε₂."]}, "run_times": {"this_property": ["Our DFT code, r²SCAN single point with independent-particle optics (4 atoms, 9×9×9 k-mesh, 34 empty bands): 72 s on 4 vCPUs (AMD EPYC)."]}}